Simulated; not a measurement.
{"formula": "Ba6Sr2Cu7CoO24", "space_group": "Pmm2", "property": "orbital make-up of the electronic states", "method": {"name": "r²SCAN, with Löwdin's projections of the states", "program": "our DFT code", "known_error": "In our tests on 61 crystals, our DFT code and VASP agreed within 0.05 eV on a centre and 1 point on a share nine times in ten, but another choice of orbitals often changes a share by 10 to 60% of itself, and typically moves a centre by 0.1 eV, or by 0.3 for an early metal's d and 0.7 for a metal's p."}, "notes": ["Our DFT code projects the states on free atoms' orbitals, made orthogonal by Löwdin's method, and our own script averages over energy, so counts and shares are approximate.", "A shell's centre is the mean energy of the middle 80% of its filled states, over all its element's atoms, and its marks are the means around their 10% and 90% points. Its count includes its share of the bonds, so a formally empty shell has one too.", "What a shell has below the lowest energy that is counted, as in the 2s bands of N, O and F, is left out, so its count can be short.", "Energies are from the Fermi level, and states are counted down to −12 eV, or −17 for Ba 5p. A shell may have gaps between its marks, so its centre is a mean and needn't be a level. Weight in a distant band can pull a mark far out, and the centre too.", "Densities of states are of both spins, and are converged to about 5%, except beside narrow peaks and in dips. Those at the Fermi level are averaged over about 0.1 eV, so beside a steep edge they take in its tail.", "The rest of the states lies in shells that aren't named, such as most elements' outer s, or in no orbital, as between the atoms. Most metals' empty p shells aren't projected on, so their neighbours' counts and shares take in part of that weight.", "The empty d shells of Ba and Sr are projected on for the shares, and not for the counts.", "The d shells of Ba and Sr are wide enough to take in part of the neighbours' states, so their weight at the Fermi level can be too high.", "These states are calculated without spin–orbit coupling, which would split Ba 5p.", "The remaining notes are on the crystal's structure and ground state.", "Without a U, r²SCAN can turn an insulating oxide or halide with moments into a metal.", "r²SCAN can give a metal moments that are too large, or that the real one lacks, and can choose the wrong order."], "caution": "The crystal's structure or ground state is in some doubt; see the notes after the results.", "structure": {"cell": {"a": 7.798, "b": 11.163, "c": 11.242}, "sites": [["Ba", "2e", 0.249, 0, 0], ["Ba", "2f", 0.2534, 0.5, 0.4876], ["Ba", "4i", 0.2478, 0.2515, 0.2467], ["Ba", "4i", 0.2497, 0.2473, 0.7446], ["Sr", "2e", 0.2454, 0, 0.505], ["Sr", "2f", 0.2453, 0.5, 0.001], ["Cu", "1a", 0, 0, 0.2505], ["Cu", "1a", 0, 0, 0.7481], ["Cu", "1b", 0, 0.5, 0.2441], ["Cu", "1b", 0, 0.5, 0.7312], ["Cu", "1c", 0.5, 0, 0.7468], ["Cu", "1d", 0.5, 0.5, 0.2407], ["Cu", "2g", 0, 0.2469, 0.0019], ["Cu", "2g", 0, 0.249, 0.4969], ["Cu", "2h", 0.5, 0.2428, 0.4931], ["Cu", "2h", 0.5, 0.2517, 0.9962], ["Co", "1c", 0.5, 0, 0.2553], ["Co", "1d", 0.5, 0.5, 0.7654], ["O", "2e", 0.2492, 0, 0.2657], ["O", "2e", 0.25, 0, 0.7512], ["O", "2f", 0.2495, 0.5, 0.2316], ["O", "2f", 0.2839, 0.5, 0.7305], ["O", "2g", 0, 0.1177, 0.6247], ["O", "2g", 0, 0.1215, 0.1289], ["O", "2g", 0, 0.1246, 0.3845], ["O", "2g", 0, 0.132, 0.8779], ["O", "2g", 0, 0.3733, 0.6193], ["O", "2g", 0, 0.3783, 0.1092], ["O", "2g", 0, 0.3782, 0.3639], ["O", "2g", 0, 0.4005, 0.8627], ["O", "2h", 0.5, 0.1129, 0.1448], ["O", "2h", 0.5, 0.1161, 0.3779], ["O", "2h", 0.5, 0.1159, 0.6241], ["O", "2h", 0.5, 0.1294, 0.8808], ["O", "2h", 0.5, 0.3597, 0.6047], ["O", "2h", 0.5, 0.3782, 0.108], ["O", "2h", 0.5, 0.3784, 0.3594], ["O", "2h", 0.5, 0.3818, 0.8656], ["O", "4i", 0.25, 0.2408, 0.4939], ["O", "4i", 0.2507, 0.2572, 0.9973]], "relaxed_in": "r²SCAN", "starting_structure": "a calculated one from the Materials Project"}, "values": {"filled_shells": {"Ba 5p": {"electrons_per_atom": 5.9, "centre_eV": -9.79, "lower_mark_eV": -10.2, "upper_mark_eV": -7.8}, "Cu 3d": {"electrons_per_atom": 9.0, "centre_eV": -3.25, "lower_mark_eV": -4.9, "upper_mark_eV": -0.9}, "Co 3d": {"electrons_per_atom": 6.8, "centre_eV": -4.54, "lower_mark_eV": -6.2, "upper_mark_eV": -1.4}, "O 2p": {"electrons_per_atom": 5.0, "centre_eV": -2.12, "lower_mark_eV": -5.2, "upper_mark_eV": -0.4}}, "states_at_the_fermi_level_per_eV_per_atom": 0.35, "mean_states_per_eV_per_atom_in_ranges_from_the_fermi_level": {"−1.5 to 0 eV": 1.31, "−0.3 to 0 eV": 0.67, "0 to 0.3 eV": 0.33, "0 to 1.5 eV": 0.31}, "shares_at_the_fermi_level_percent": {"O 2p": 80, "Cu 3d": 14, "Co 3d": 2, "Ba 5d": 1, "the rest": 4}, "states_at_the_fermi_level_per_eV_per_atom_of_its_element": {"Ba 5d": 0.02, "Sr 4d": 0.02, "Cu 3d": 0.27, "Co 3d": 0.22, "O 2p": 0.47}}, "ground_state": {"method": "r²SCAN", "program": "our DFT code", "energy_above_hull_meV_per_atom": 169, "magnetic_order": "ferrimagnetic"}, "notes_on_the_results": {"notes": ["Within 1.5 eV of the Fermi level the density of states, per eV and atom and averaged over about 0.1 eV, is highest (1.83) at −0.95 eV. It stays above half of that from −1.63 to −0.23 eV, which reaches beyond those 1.5 eV. Within 1.5 eV of the Fermi level it is lowest (0.21) at the upper end of that range.", "The remaining notes are on the crystal's structure and ground state.", "The crystal's relaxation began in space group Amm2 with 40 atoms in the primitive cell, and didn't keep that symmetry.", "Against the structure on which the magnetic orders were first compared, the lowest one's relaxation strains the crystal by up to 1.5% and shifts atoms by up to 0.34 Å."]}, "run_times": {"this_property": ["Our DFT code, r²SCAN single point with density of states, 2 runs (80 atoms, 80 k-points, 324-point k-mesh for the density of states, spin-polarised): 2.0 to 2.2 h each on 16 vCPUs (Intel Xeon).", "Of these, the runs added for the analysis of the shells (methods run: r²SCAN) used 32 vCPU-hours.", "Of these, the runs added for the analysis of the Fermi level (methods run: r²SCAN) used 36 vCPU-hours.", "A calculation may also rest on runs that weren't added for it."]}}